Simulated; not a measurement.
{"formula": "CaF2", "space_group": "Pnma", "property": "point defect", "of": {"defect": "interstitial Ca"}, "method": {"name": "r²SCAN supercell at one k-point, searched from several starting structures in PBEsol, corrected for its size, and set against HSE06's band edges", "program": "VASP 6.6.1, with our DFT code for the band edges and the permittivity, and pydefect 0.10.1 for the correction", "known_error": "This sort of defect wasn't checked systematically, but donors' levels deeper than 0.1 eV were 0.4 eV from measured ones on average, and anion vacancies' 0.6 eV; formation energies were 0.5 eV off for Schottky and Frenkel pairs, nearly all in halides, and a like calculation of neutral oxygen vacancies was 0.8 eV off."}, "notes": ["Charges from +2 to −4 were calculated, in a supercell of 72 atoms whose images lie 9.8 Å apart. There, at one mean-value k-point, away from Γ, VASP relaxed 20 defect structures with PBEsol, and then, with r²SCAN, the best at each charge that the defect held. A relaxation stops, often at its first step in the second functional, once it is predicted to gain under 4 meV more in the first or 8 meV in the second, and that gain is counted. One that runs out of steps may have up to 50 meV left. The size correction (after Kumagai and Oba) uses a static permittivity of 10.0 to 11.6 by axis.", "Each charge's spin was chosen at a k-point that splits degenerate levels, and in PBEsol unless another came close there, so a higher one may be the true one. Only its likeliest places were calculated, so a lower one may have been missed. Only the nearest neighbours are listed, so longer bonds may be left out.", "The remaining notes are on the crystal's structure and ground state.", "A real form can lie above another if it is made at high pressure or temperature. DFT can also misrank two forms, as r²SCAN puts rutile above anatase, and hcp Co above bcc.", "The gap of a halide in r²SCAN is typically 25 to 35% too narrow, by our tests."], "caution": "Some of these results are doubtful; see the notes after them.", "values": {"stable_charges": null, "transition_levels": null, "formation_energy_with_fermi_level_at_valence_band_top_eV": null, "formation_energy_with_fermi_level_in_mid_gap_eV": null}, "structure": {"cell": {"a": 5.927, "b": 3.563, "c": 6.972}, "sites": [["Ca", "4c", 0.2492, 0.25, 0.111], ["F", "4c", 0.3573, 0.25, 0.426], ["F", "4c", 0.479, 0.25, 0.8355]], "relaxed_in": "r²SCAN", "starting_structure": "a calculated one from the Materials Project"}, "ground_state": {"method": "r²SCAN", "program": "our DFT code", "energy_above_hull_meV_per_atom": 35, "magnetic_order": "none"}, "notes_on_the_results": {"notes": ["The band edges are HSE06's, by our DFT code, 10.0 eV apart. Aligned by the mean electrostatic potential, HSE06's valence-band top lies 1.04 eV below r²SCAN's, and its conduction-band bottom 0.25 eV above r²SCAN's, whose gap is 8.73 eV with the supercell's settings. Unless it is said below, a deep level stays put while those edges move, so its depth changes by that edge's shift.", "The defect's levels aren't settled, since at a charge of −4 the whole cell rearranged. Started from the same rearrangement, the perfect supercell gains nothing that matters in PBEsol, so the rearrangement is the defect's own, and reaches too far for this cell.", "The study goes on without counting those runs of the defect, so none of the numbers below is settled. That leaves no calculated state at a charge of −4, though one there may be stable. It may lie far lower, so any formation energy below may be far too high, and any charge beyond those that were calculated is a guess. As the Fermi level rises through the gap, the defect's charge goes from +2 to +1, then −1, then −2, then −3. (+2/+1) lies 7.83 eV above the valence-band top and 2.19 eV below the conduction-band bottom. (+1/−1) lies 9.01 eV above the valence-band top and 1.01 eV below the conduction-band bottom. It takes more than one electron at once (negative U), and there the charge 0 lies 0.17 eV higher. (−1/−2) lies 9.54 eV above the valence-band top and 0.47 eV below the conduction-band bottom. (−2/−3) lies 9.97 eV above the valence-band top and 0.05 eV below the conduction-band bottom.", "At a charge of +2, it has 7 F at 2.09 to 2.52 Å, and one Ca atom has moved 1.2 Å away from it. At a charge of +1, with one unpaired electron and 93% of the atoms' spin on three Ca, it has 5 F at 2.12 to 2.44 Å, and one Ca atom has moved 1.2 Å away from it. At a charge of −1, with one unpaired electron and 58% of the atoms' spin on two Ca, it has 5 F at 2.12 to 2.31 Å, and one Ca atom has moved 1.3 Å away from it. At a charge of −2, with two unpaired electrons and 53% of the atoms' spin on two Ca, it has 5 F at 2.14 to 2.30 Å and 1 Ca at 2.54 Å, and one F atom has moved 1.6 Å off its site. At a charge of −3, with one unpaired electron and 61% of the atoms' spin on three Ca, it has 5 F at 2.14 to 2.31 Å and 1 Ca at 2.55 Å, and one F atom has moved 1.7 Å off its site.", "Formation energy, not settled: 0.74 eV with the Fermi level in mid-gap (−9.28 eV at the valence-band top and 6.02 eV at the conduction-band bottom), under the conditions of growth that favour the defect most, with a chemical potential, counted from the element at 0 K, of 0.00 eV for Ca, in equilibrium with elemental Ca. Under the conditions that favour it least, it costs 10.45 eV more. Where the energy is below zero, the defect would form until it had moved the Fermi level.", "At a charge of +1 the defect can capture a hole from the valence-band top, which frees 7.83 eV. Its luminescence isn't settled, since its levels aren't, so these numbers are only for information. The atoms then move, by 7.4 amu^½ Å in mass-weighted distance, and give 1.21 eV to phonons, so the emission peaks at 6.62 eV. Of that relaxation, 0.69 eV is the correction for the cell's size, mostly for the ions' polarisation beyond it. The motion and its forces are only those within the cell. By the forces that set off that motion, the phonons' mean energy is 50 meV, and so the Huang–Rhys factor is 24. That makes the band 0.58 eV wide at half its height in the cold, and 0.67 eV at 300 K. The two states' parabolas cross 9.1 eV up, which is the classical barrier to capture without light. Any error in HSE06's gap passes into these energies.", "At a charge of −2 and −4 at least one starting structure didn't settle, or rearranged the whole cell, and is left out. The spin isn't settled, since with no unpaired electrons the charge of −2 lies only about 0.12 eV higher than with two. That near the conduction-band bottom, and at so high a charge, (−2/−3) may not lie in the gap at all, given the error of the correction for the cell's size. At a charge of −1 or −2 or −3 the defect has more electrons than its kind usually holds. The extra electrons may be trapped on the host's atoms beside it, and no run shows whether they would be lower if trapped far away.", "These further numbers aren't settled. A state at a charge of −4 isn't counted, since the whole cell rearranged. If it is counted, then by r²SCAN's own states, at +2, +1, 0, −1, −2, −3 and −4, (−3/−4) lies 0.03 eV below the conduction-band bottom.", "The remaining notes are on the crystal's structure and ground state.", "The crystal lies 35 meV per atom above another structure of this formula, a measured one (COD 2300449) in space group Fm-3m."]}, "run_times": {"this_property": ["Our DFT code, r²SCAN single point (12 atoms, 60 k-points): 6 s on 4 vCPUs (AMD EPYC).", "Our DFT code, HSE06 single point (12 atoms, 32 k-points): 14 s on 16 vCPUs (AMD EPYC).", "Our DFT code, r²SCAN single point with band energies (12 atoms, 160 k-points, bands at 4 k-points): 9 s on 4 vCPUs (AMD EPYC).", "Our DFT code, r²SCAN DFPT Γ-point phonons, permittivity and Born charges with their ground state (12 atoms, 60 k-points, further k-points of its own for the field's response): 15 s on 16 vCPUs (AMD EPYC).", "pydefect, finite-size charge corrections, 26 runs: 2 to 3 s each on 4 vCPUs, summing to 63 s.", "Its runs, timed or not, include those on the perfect crystal, and any on an element, but not those behind its hull of competing phases."]}}